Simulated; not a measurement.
{"formula": "NaMgTiCl6", "space_group": "C2/c", "property": "Bader charges", "method": {"name": "r²SCAN+U (U = 1.4 eV on Ti), with Bader's analysis of the density", "program": "our DFT code", "known_error": "In our tests on over 100 crystals, our DFT code's and VASP's mean charges of an element differed by 0.01 e in the median, and by about 0.3 e at most, in perchlorates, where our DFT code's match a calculation with all the electrons."}, "notes": ["A Bader charge is not an oxidation state: in a salt it's usually smaller, and in an alloy it also counts how the atoms share the space.", "Our own script averages the atoms' charges, and gives any maximum of the density on a bond between two like atoms of a non-metal or metalloid to those atoms.", "The remaining notes are on the crystal's structure and ground state.", "The crystal's structure is within 0.1 Å of space group P-31c.", "In our tests on five chlorides and bromides, the gap in r²SCAN with a U was up to 1.5 eV too narrow.", "r²SCAN+U can choose the wrong magnetic order, or give one to a crystal that really has none.", "A U can give moments to a compound with one d electron that really has none, as it does the metal SrVO₃, and VO₂, whose ions really pair.", "With a U, an order of the d orbitals can distort a crystal far more than it really does."], "caution": "The crystal's structure or ground state is in some doubt; see the notes after the results.", "values": {"mean_charges_e": {"Na": 0.9, "Mg": 1.74, "Ti": 1.94, "Cl": -0.76}, "mean_basin_volumes_Å3": {"Na": 9.7, "Mg": 5.5, "Ti": 9.5, "Cl": 31.5}}, "structure": {"cell": {"a": 6.39, "b": 10.941, "c": 12.253, "beta": 90.3}, "sites": [["Na", "4a", 0, 0, 0], ["Mg", "4e", 0, 0.3319, 0.25], ["Ti", "4e", 0, 0.6675, 0.25], ["Cl", "8f", 0.1407, 0.4971, 0.8642], ["Cl", "8f", 0.1755, 0.1832, 0.8643], ["Cl", "8f", 0.1838, 0.1764, 0.3634]], "relaxed_in": "r²SCAN+U (U = 1.4 eV on Ti)", "starting_structure": "a calculated one from the Alexandria database"}, "ground_state": {"method": "r²SCAN+U", "program": "our DFT code", "energy_above_hull_meV_per_atom": 0, "magnetic_order": "ferromagnetic", "kind_of_order_is_decided_in_this_method": false}, "notes_on_the_results": {"notes": ["The remaining notes are on the crystal's structure and ground state.", "The crystal's relaxation began in space group P-31c with 18 atoms in the primitive cell, and didn't keep that symmetry.", "The magnetic order is undecided, since the lowest states are too close to rank with confidence."]}, "run_times": {"this_property": ["Our DFT code, r²SCAN+U single point with Bader charges (18 atoms, 108 k-points, spin-polarised): 36 s on 16 vCPUs (Intel Xeon)."]}}